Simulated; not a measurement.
{"formula": "C12H15Br3", "space_group": "P-1", "property": "electric field gradients and quadrupole couplings", "method": {"name": "r²SCAN+rVV10", "program": "dft", "known_error": "In our tests on 74 crystals, 83 quadrupole couplings of various elements lay typically 10% from the measured ones, and within 25% four times in five, though small ones can be far off."}, "notes": ["The gradients are for atoms at rest. Vzz is the tensor's principal value of largest size. A coupling is the size of eQVzz/h, for the isotope's tabulated quadrupole moment Q (Stone, IAEA, INDC(NDS)-0833, 2021). A site's number counts its element's sites in the structure's order.", "Our tests had no ²H. Where water or a CH₃, NH₃ or NH₄ group turns, a measured coupling is an average, and can be far smaller.", "The remaining notes are on the crystal's structure and ground state.", "In a crystal of molecules, the gap in r²SCAN+rVV10 was typically 35 to 45% narrower than by G₀W₀ in our tests."], "caution": "Some of these results are doubtful; see the notes after them.", "structure": {"cell": {"a": 9.338, "b": 9.377, "c": 9.382, "alpha": 118.23, "beta": 108.58, "gamma": 101.57}, "sites": [["C", "2i", 0.0038, 0.1093, 0.362], ["C", "2i", 0.0755, 0.3045, 0.2115], ["C", "2i", 0.087, 0.8552, 0.8949], ["C", "2i", 0.1237, 0.9458, 0.8187], ["C", "2i", 0.1587, 0.8317, 0.1599], ["C", "2i", 0.2042, 0.9171, 0.0725], ["C", "2i", 0.2797, 0.0879, 0.9105], ["C", "2i", 0.3116, 0.1862, 0.8278], ["C", "2i", 0.3618, 0.0574, 0.1655], ["C", "2i", 0.4004, 0.1383, 0.0808], ["C", "2i", 0.4315, 0.7173, 0.8234], ["C", "2i", 0.4912, 0.1219, 0.3525], ["H", "2i", 0.0066, 0.9993, 0.6224], ["H", "2i", 0.0257, 0.759, 0.1], ["H", "2i", 0.0642, 0.3982, 0.1759], ["H", "2i", 0.1204, 0.3774, 0.3594], ["H", "2i", 0.1308, 0.1795, 0.3976], ["H", "2i", 0.1729, 0.2669, 0.185], ["H", "2i", 0.2127, 0.9218, 0.3083], ["H", "2i", 0.2461, 0.273, 0.844], ["H", "2i", 0.2667, 0.0948, 0.6799], ["H", "2i", 0.3372, 0.7151, 0.7176], ["H", "2i", 0.3859, 0.7119, 0.9145], ["H", "2i", 0.4082, 0.9185, 0.656], ["H", "2i", 0.4423, 0.0711, 0.418], ["H", "2i", 0.4423, 0.271, 0.8904], ["H", "2i", 0.4514, 0.7326, 0.5541], ["Br", "2i", 0.0241, 0.7128, 0.4325], ["Br", "2i", 0.2469, 0.6473, 0.1294], ["Br", "2i", 0.4399, 0.4808, 0.6884]], "relaxed_in": "r²SCAN+rVV10", "starting_structure": "a measured one from the Crystallography Open Database"}, "values": {"sites": {"C1": {"Vzz_1e21_V_per_m2": 4.82, "asymmetry": 0.19}, "C2": {"Vzz_1e21_V_per_m2": 0.89, "asymmetry": 0.6}, "C3": {"Vzz_1e21_V_per_m2": 3.14, "asymmetry": 0.19}, "C4": {"Vzz_1e21_V_per_m2": 1.71, "asymmetry": 0.82}, "C5": {"Vzz_1e21_V_per_m2": 4.73, "asymmetry": 0.18}, "C6": {"Vzz_1e21_V_per_m2": 1.69, "asymmetry": 0.77}, "C7": {"Vzz_1e21_V_per_m2": 3.04, "asymmetry": 0.24}, "C8": {"Vzz_1e21_V_per_m2": 0.83, "asymmetry": 0.82}, "C9": {"Vzz_1e21_V_per_m2": 2.99, "asymmetry": 0.23}, "C10": {"Vzz_1e21_V_per_m2": 1.77, "asymmetry": 0.67}, "C11": {"Vzz_1e21_V_per_m2": 4.96, "asymmetry": 0.24}, "C12": {"Vzz_1e21_V_per_m2": 0.79, "asymmetry": 0.45}, "H1": {"Vzz_1e21_V_per_m2": 2.78, "asymmetry": 0.03, "isotope": "2H", "quadrupole_coupling_size_MHz": 0.192, "highest_NQR_line_MHz": 0.145}, "H2": {"Vzz_1e21_V_per_m2": 2.79, "asymmetry": 0.02, "isotope": "2H", "quadrupole_coupling_size_MHz": 0.193, "highest_NQR_line_MHz": 0.145}, "H3": {"Vzz_1e21_V_per_m2": 2.79, "asymmetry": 0.04, "isotope": "2H", "quadrupole_coupling_size_MHz": 0.193, "highest_NQR_line_MHz": 0.147}, "H4": {"Vzz_1e21_V_per_m2": 2.79, "asymmetry": 0.05, "isotope": "2H", "quadrupole_coupling_size_MHz": 0.193, "highest_NQR_line_MHz": 0.147}, "H5": {"Vzz_1e21_V_per_m2": 2.75, "asymmetry": 0.01, "isotope": "2H", "quadrupole_coupling_size_MHz": 0.19, "highest_NQR_line_MHz": 0.143}, "H6": {"Vzz_1e21_V_per_m2": 2.73, "asymmetry": 0.02, "isotope": "2H", "quadrupole_coupling_size_MHz": 0.189, "highest_NQR_line_MHz": 0.142}, "H7": {"Vzz_1e21_V_per_m2": 2.84, "asymmetry": 0.02, "isotope": "2H", "quadrupole_coupling_size_MHz": 0.196, "highest_NQR_line_MHz": 0.148}, "H8": {"Vzz_1e21_V_per_m2": 2.73, "asymmetry": 0.02, "isotope": "2H", "quadrupole_coupling_size_MHz": 0.189, "highest_NQR_line_MHz": 0.143}, "H9": {"Vzz_1e21_V_per_m2": 2.79, "asymmetry": 0.02, "isotope": "2H", "quadrupole_coupling_size_MHz": 0.193, "highest_NQR_line_MHz": 0.146}, "H10": {"Vzz_1e21_V_per_m2": 2.78, "asymmetry": 0.03, "isotope": "2H", "quadrupole_coupling_size_MHz": 0.192, "highest_NQR_line_MHz": 0.146}, "H11": {"Vzz_1e21_V_per_m2": 2.76, "asymmetry": 0.02, "isotope": "2H", "quadrupole_coupling_size_MHz": 0.191, "highest_NQR_line_MHz": 0.144}, "H12": {"Vzz_1e21_V_per_m2": 2.78, "asymmetry": 0.03, "isotope": "2H", "quadrupole_coupling_size_MHz": 0.192, "highest_NQR_line_MHz": 0.145}, "H13": {"Vzz_1e21_V_per_m2": 2.88, "asymmetry": 0.05, "isotope": "2H", "quadrupole_coupling_size_MHz": 0.199, "highest_NQR_line_MHz": 0.152}, "H14": {"Vzz_1e21_V_per_m2": 2.85, "asymmetry": 0.05, "isotope": "2H", "quadrupole_coupling_size_MHz": 0.197, "highest_NQR_line_MHz": 0.15}, "H15": {"Vzz_1e21_V_per_m2": 2.74, "asymmetry": 0.03, "isotope": "2H", "quadrupole_coupling_size_MHz": 0.19, "highest_NQR_line_MHz": 0.144}, "Br1": {"Vzz_1e21_V_per_m2": 70.8, "asymmetry": 0.03, "Vzz_axis": "towards a neighbouring C", "isotope": "79Br", "quadrupole_coupling_size_MHz": 529, "highest_NQR_line_MHz": 264}, "Br2": {"Vzz_1e21_V_per_m2": 70.7, "asymmetry": 0.01, "Vzz_axis": "towards a neighbouring C", "isotope": "79Br", "quadrupole_coupling_size_MHz": 528, "highest_NQR_line_MHz": 264}, "Br3": {"Vzz_1e21_V_per_m2": 70.8, "asymmetry": 0.04, "Vzz_axis": "towards a neighbouring C", "isotope": "79Br", "quadrupole_coupling_size_MHz": 529, "highest_NQR_line_MHz": 264}}}, "ground_state": {"method": "r²SCAN+rVV10", "program": "dft", "energy_above_hull_meV_per_atom": 81, "magnetic_order": "none"}, "notes_on_the_results": {"notes": ["By Löwdin's projections, Br1's p orbital along the axis of Vzz holds 1.25 electrons, and the two across it 1.96 each on average; Br2's p orbital along the axis of Vzz holds 1.24 electrons, and the two across it 1.96 each on average; Br3's p orbital along the axis of Vzz holds 1.25 electrons, and the two across it 1.96 each on average. These counts move charge from anions to cations, so they compare only between sites with like neighbours, and to about 0.03 electron. In our tests such counts followed large changes of a gradient, but not always those of about 10%.", "Where the asymmetry is near 1, Vzz's sign and axis say little."]}, "run_times": {"this_property": ["r²SCAN+rVV10 single point with electric field gradients (60 atoms, 4×4×4 k-mesh): 12 s on 16 vCPUs (AMD EPYC).", "r²SCAN+rVV10 single point (60 atoms, 4×4×4 k-mesh): 44 s on 16 vCPUs (Intel Xeon).", "Together these used 15 vCPU-minutes."]}}